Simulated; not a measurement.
{"formula": "FePO4", "space_group": "P2_1/c", "property": "electronic permittivity and Born charges", "method": {"name": "HSE06 perturbation theory, with the ions held, on the structure from r²SCAN+U (U = 2.5 eV on Fe), in its magnetic order", "program": "dft", "known_error": "In our tests of HSE06 on 15 magnetic insulators, beside four in which it gave no value or didn't finish, the electronic permittivity was typically 6% from the measured one, and no crystal's mean error was much over 10%, except in two compounds of Eu, whose values were 20 and 51% too high."}, "notes": ["The indices and the reflectance, at normal incidence, hold well below the gap and above the vibrations, and the polarisability is by Clausius and Mossotti's relation. A single permittivity is a mean over directions, and the single index and the reflectance follow from the mean electronic permittivity. The principal indices are listed lowest first, and the birefringence is their spread.", "Tensors have x along a and y in the plane of a and b, and a Born tensor is that of the atom at its site's listed position, with a row for each direction of the field. An element's sites are numbered in the structure's order.", "The structure's stability wasn't tested in HSE06.", "The remaining notes are on the crystal's structure and ground state.", "A real form can lie above another if it is made at high pressure or temperature. DFT can also misrank two forms, as r²SCAN puts rutile above anatase, and hcp Co above bcc.", "In our tests on oxides, the gap in r²SCAN with a U missed measured ones by 0.5 eV on average, and was about as often too wide as too narrow.", "r²SCAN+U can choose the wrong magnetic order, or give one to a crystal that really has none."], "caution": "The crystal's structure or ground state is in some doubt; see the notes after the results.", "values": {"electronic_permittivity": 3.08, "refractive_index": 1.75, "principal_refractive_indices": [1.731, 1.765, 1.765], "birefringence": 0.034, "reflectance_below_the_gap": 0.075, "electronic_polarisability_Å3_per_formula_unit": 8.13, "electronic_permittivity_tensor": [[3.0, 0, 0.03], [0, 3.12, 0], [0.03, 0, 3.11]], "born_charges_e": [{"site": "Fe", "mean": 3.62, "tensor": [[3.4, -0.27, -0.11], [-0.4, 3.78, 0.51], [0.09, -0.09, 3.67]]}, {"site": "P", "mean": 4.54, "tensor": [[4.47, 0.54, 0.31], [-0.26, 4.37, -0.35], [-0.16, 0.5, 4.77]]}, {"site": "O1", "mean": -2.01, "tensor": [[-1.05, -0.27, -0.42], [-0.29, -2.02, -1.28], [-0.27, -1.23, -2.96]]}, {"site": "O2", "mean": -2.12, "tensor": [[-2.58, 0.22, 0.96], [0.33, -1.84, 0.4], [1.02, 0.23, -1.95]]}, {"site": "O3", "mean": -1.98, "tensor": [[-1.25, -0.43, 0.3], [-0.65, -2.86, 0.94], [0.4, 1.05, -1.82]]}, {"site": "O4", "mean": -2.04, "tensor": [[-2.99, -0.94, -1.05], [-0.83, -1.44, -0.31], [-1.07, -0.49, -1.7]]}]}, "measured": ["Measured on FePO4 (heterosite, Pnma): refractive index 1.89 (at 589 nm, middle principal value, natural mineral, may contain Mn).", "Measured on FePO4 (phase not stated): refractive index 1.77 (at 589 nm, greatest principal value)."], "structure": {"cell": {"a": 5.546, "b": 7.476, "c": 9.274, "beta": 120.07}, "sites": [["Fe", "4e", 0.1715, 0.1919, 0.0603], ["P", "4e", 0.1852, 0.5435, 0.2715], ["O", "4e", 0.0138, 0.1395, 0.3891], ["O", "4e", 0.0462, 0.5253, 0.3829], ["O", "4e", 0.2455, 0.145, 0.737], ["O", "4e", 0.4527, 0.6505, 0.3716]], "relaxed_in": "r²SCAN+U (U = 2.5 eV on Fe)", "starting_structure": "a measured one from the Crystallography Open Database"}, "ground_state": {"method": "r²SCAN+U", "program": "dft", "energy_above_hull_meV_per_atom": 11, "magnetic_order": "antiferromagnetic"}, "notes_on_the_results": {"notes": ["The remaining notes are on the crystal's structure and ground state.", "The crystal lies 11 meV per atom above another structure of this formula, one from the Materials Project in space group P-1."]}, "run_times": {"this_property": ["HSE06 single point (48 atoms, 6 k-points, spin-polarised): 34 s on 16 vCPUs (AMD EPYC).", "HSE06 DFPT permittivity and Born charges with their ground state (48 atoms, 6 k-points, spin-polarised): 16 min on 32 vCPUs (AMD EPYC).", "Together these used 8.9 vCPU-hours."]}}